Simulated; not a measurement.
{"formula": "CaHPO3·H2O", "space_group": "P2_1/c", "property": "Raman spectrum", "method": {"name": "harmonic modes at Γ, from force constants by displacements in r²SCAN+rVV10, and Born charges and Raman tensors by perturbation theory in r²SCAN, with Placzek's formula for a powder's areas at 532 nm and 300 K, off resonance", "program": "The DFT code, with our own scripts for the modes, their symmetries and their areas", "known_error": "In our tests on 40 insulators, half of 110 measured Raman lines were met within 1.4%, and nine in ten within 7%; the line of largest area was the one that is measured strongest in 8 of 10 crystals (whose spectra we took from memory), and no efficiency was set against a measured one."}, "notes": ["Strongest means of largest area. Widths aren't calculated, and a narrow line may stand taller.", "Only a few kinds of bond are examined in naming a mode's motion, so it may also stretch others.", "The remaining notes are on the crystal's structure and ground state.", "The gap in r²SCAN+rVV10 is typically 20 to 30% too narrow, by our tests."], "caution": "Some of these results are doubtful; see the notes after them.", "values": {"lines_allowed_by_symmetry": 54, "strongest_line_cm-1": 2495, "strongest_line_percent_of_area": 19, "strongest_line_efficiency_1e-9_per_cm_per_sr": 58, "total_efficiency_1e-9_per_cm_per_sr": 300, "lines": [{"frequency_cm-1": 79, "symmetry": "Bg", "area_percent_of_strongest": "<1", "kinetic_energy_and_motion": "O 52%, Ca 26%, P 20%"}, {"frequency_cm-1": 94, "symmetry": "Ag", "area_percent_of_strongest": 1, "kinetic_energy_and_motion": "O 68%, P 19%"}, {"frequency_cm-1": 108, "symmetry": "Bg", "area_percent_of_strongest": "<1", "kinetic_energy_and_motion": "O 70%"}, {"frequency_cm-1": 117, "symmetry": "Ag", "area_percent_of_strongest": "<1", "kinetic_energy_and_motion": "O 60%, Ca 34%"}, {"frequency_cm-1": 131, "symmetry": "Bg", "area_percent_of_strongest": 3, "kinetic_energy_and_motion": "O 77%"}, {"frequency_cm-1": 137, "symmetry": "Ag", "area_percent_of_strongest": "<1", "kinetic_energy_and_motion": "Ca 47%, O 37%"}, {"frequency_cm-1": 152, "symmetry": "Ag", "area_percent_of_strongest": 5, "kinetic_energy_and_motion": "O 73%"}, {"frequency_cm-1": 154, "symmetry": "Bg", "area_percent_of_strongest": 5, "kinetic_energy_and_motion": "O 77%"}, {"frequency_cm-1": 160, "symmetry": "Ag", "area_percent_of_strongest": 1, "kinetic_energy_and_motion": "O 56%, Ca 36%"}, {"frequency_cm-1": 167, "symmetry": "Bg", "area_percent_of_strongest": "<1", "kinetic_energy_and_motion": "O 50%, Ca 30%, P 17%"}, {"frequency_cm-1": 174, "symmetry": "Bg", "area_percent_of_strongest": "<1", "kinetic_energy_and_motion": "O 58%, Ca 28%"}, {"frequency_cm-1": 179, "symmetry": "Ag", "area_percent_of_strongest": 3, "kinetic_energy_and_motion": "O 59%, Ca 23%, P 16%"}, {"frequency_cm-1": 215, "symmetry": "Ag", "area_percent_of_strongest": 7, "kinetic_energy_and_motion": "O 60%, P 27%; shifts HPO₃ groups"}, {"frequency_cm-1": 224, "symmetry": "Ag", "area_percent_of_strongest": 4, "kinetic_energy_and_motion": "O 80%; turns HPO₃ groups"}, {"frequency_cm-1": 225, "symmetry": "Ag", "area_percent_of_strongest": 9, "kinetic_energy_and_motion": "O 57%, Ca 26%"}, {"frequency_cm-1": 226, "symmetry": "Bg", "area_percent_of_strongest": 4, "kinetic_energy_and_motion": "O 54%, Ca 34%"}, {"frequency_cm-1": 237, "symmetry": "Bg", "area_percent_of_strongest": 2, "kinetic_energy_and_motion": "O 82%; turns HPO₃ groups"}, {"frequency_cm-1": 249, "symmetry": "Bg", "area_percent_of_strongest": "<1", "kinetic_energy_and_motion": "O 76%"}, {"frequency_cm-1": 268, "symmetry": "Ag", "area_percent_of_strongest": 4, "kinetic_energy_and_motion": "O 51%, Ca 35%"}, {"frequency_cm-1": 275, "symmetry": "Bg", "area_percent_of_strongest": "<1", "kinetic_energy_and_motion": "Ca 49%, O 41%"}, {"frequency_cm-1": 293, "symmetry": "Ag", "area_percent_of_strongest": 5, "kinetic_energy_and_motion": "O 59%, Ca 35%"}, {"frequency_cm-1": 305, "symmetry": "Bg", "area_percent_of_strongest": "<1", "kinetic_energy_and_motion": "Ca 61%, O 30%"}, {"frequency_cm-1": 351, "symmetry": "Ag", "area_percent_of_strongest": 2, "kinetic_energy_and_motion": "O 72%, Ca 16%; shifts H₂O groups"}, {"frequency_cm-1": 352, "symmetry": "Bg", "area_percent_of_strongest": 1, "kinetic_energy_and_motion": "O 69%, Ca 21%; shifts H₂O groups"}, {"frequency_cm-1": 442, "symmetry": "Ag", "area_percent_of_strongest": 10, "kinetic_energy_and_motion": "O 83%; bends HPO₃ groups"}, {"frequency_cm-1": 452, "symmetry": "Bg", "area_percent_of_strongest": 3, "kinetic_energy_and_motion": "O 81%, P 16%; bends HPO₃ groups"}, {"frequency_cm-1": 492, "symmetry": "Ag", "area_percent_of_strongest": 13, "kinetic_energy_and_motion": "O 83%; bends HPO₃ groups"}, {"frequency_cm-1": 512, "symmetry": "Bg", "area_percent_of_strongest": "<1", "kinetic_energy_and_motion": "O 82%; bends HPO₃ groups"}, {"frequency_cm-1": 587, "symmetry": "Ag", "area_percent_of_strongest": 1, "kinetic_energy_and_motion": "O 46%, P 30%, H 23%; bends HPO₃ groups"}, {"frequency_cm-1": 596, "symmetry": "Bg", "area_percent_of_strongest": "<1", "kinetic_energy_and_motion": "O 58%, P 38%; bends HPO₃ groups"}, {"frequency_cm-1": 645, "symmetry": "Bg", "area_percent_of_strongest": "<1", "kinetic_energy_and_motion": "H 97%; turns H₂O groups"}, {"frequency_cm-1": 651, "symmetry": "Ag", "area_percent_of_strongest": 2, "kinetic_energy_and_motion": "H 78%, O 17%; turns H₂O groups"}, {"frequency_cm-1": 700, "symmetry": "Ag", "area_percent_of_strongest": 2, "kinetic_energy_and_motion": "H 93%; turns H₂O groups"}, {"frequency_cm-1": 712, "symmetry": "Bg", "area_percent_of_strongest": 3, "kinetic_energy_and_motion": "H 96%; turns H₂O groups"}, {"frequency_cm-1": 757, "symmetry": "Ag", "area_percent_of_strongest": 2, "kinetic_energy_and_motion": "H 96%; turns H₂O groups"}, {"frequency_cm-1": 782, "symmetry": "Bg", "area_percent_of_strongest": 3, "kinetic_energy_and_motion": "H 93%; turns H₂O groups"}, {"frequency_cm-1": 985, "symmetry": "Bg", "area_percent_of_strongest": 3, "kinetic_energy_and_motion": "O 76%; stretches P–O symmetrically"}, {"frequency_cm-1": 993, "symmetry": "Ag", "area_percent_of_strongest": 54, "kinetic_energy_and_motion": "O 56%, H 37%; stretches P–O symmetrically"}, {"frequency_cm-1": 1003, "symmetry": "Bg", "area_percent_of_strongest": 5, "kinetic_energy_and_motion": "H 79%, O 19%; bends HPO₃ groups"}, {"frequency_cm-1": 1003, "symmetry": "Ag", "area_percent_of_strongest": 41, "kinetic_energy_and_motion": "H 56%, O 38%; bends HPO₃ groups"}, {"frequency_cm-1": 1025, "symmetry": "Ag", "area_percent_of_strongest": 1, "kinetic_energy_and_motion": "O 54%, P 42%; stretches P–O antisymmetrically"}, {"frequency_cm-1": 1054, "symmetry": "Bg", "area_percent_of_strongest": 1, "kinetic_energy_and_motion": "H 75%; bends HPO₃ groups"}, {"frequency_cm-1": 1057, "symmetry": "Ag", "area_percent_of_strongest": 15, "kinetic_energy_and_motion": "H 87%; bends HPO₃ groups"}, {"frequency_cm-1": 1067, "symmetry": "Bg", "area_percent_of_strongest": 6, "kinetic_energy_and_motion": "O 46%, P 33%, H 21%; stretches P–O antisymmetrically"}, {"frequency_cm-1": 1104, "symmetry": "Ag", "area_percent_of_strongest": 6, "kinetic_energy_and_motion": "O 60%, P 38%; stretches P–O antisymmetrically"}, {"frequency_cm-1": 1127, "symmetry": "Bg", "area_percent_of_strongest": 5, "kinetic_energy_and_motion": "O 57%, P 42%; stretches P–O antisymmetrically"}, {"frequency_cm-1": 1676, "symmetry": "Ag", "area_percent_of_strongest": 4, "kinetic_energy_and_motion": "H 94%; bends H₂O groups"}, {"frequency_cm-1": 1687, "symmetry": "Bg", "area_percent_of_strongest": "<1", "kinetic_energy_and_motion": "H 94%; bends H₂O groups"}, {"frequency_cm-1": 2494, "symmetry": "Bg", "area_percent_of_strongest": 15, "kinetic_energy_and_motion": "H 97%; stretches P–H"}, {"frequency_cm-1": 2495, "symmetry": "Ag", "area_percent_of_strongest": 100, "kinetic_energy_and_motion": "H 97%; stretches P–H"}, {"frequency_cm-1": 3384, "symmetry": "Ag", "area_percent_of_strongest": 92, "kinetic_energy_and_motion": "H 94%; stretches O–H"}, {"frequency_cm-1": 3394, "symmetry": "Bg", "area_percent_of_strongest": "<1", "kinetic_energy_and_motion": "H 94%; stretches O–H"}, {"frequency_cm-1": 3438, "symmetry": "Ag", "area_percent_of_strongest": 63, "kinetic_energy_and_motion": "H 94%; stretches O–H"}, {"frequency_cm-1": 3446, "symmetry": "Bg", "area_percent_of_strongest": 8, "kinetic_energy_and_motion": "H 94%; stretches O–H"}], "optical_modes_by_where_symmetry_allows_them": {"Raman": "27Ag + 27Bg", "infrared": "26Au + 25Bu"}, "mean_electronic_permittivity": 2.57}, "structure": {"cell": {"a": 7.52, "b": 6.67, "c": 7.904, "beta": 109.88}, "sites": [["Ca", "4e", 0.1075, 0.1333, 0.3486], ["H", "4e", 0.3132, 0.0549, 0.7182], ["H", "4e", 0.3955, 0.7311, 0.5146], ["H", "4e", 0.4984, 0.0888, 0.6749], ["P", "4e", 0.2272, 0.6391, 0.5119], ["O", "4e", 0.067, 0.704, 0.9556], ["O", "4e", 0.1803, 0.0211, 0.8635], ["O", "4e", 0.2616, 0.559, 0.7], ["O", "4e", 0.3604, 0.1032, 0.6244]], "relaxed_in": "r²SCAN+rVV10", "starting_structure": "a measured one from the Crystallography Open Database"}, "ground_state": {"method": "r²SCAN+rVV10", "program": "dft", "energy_above_hull_meV_per_atom": 18, "magnetic_order": "none"}, "notes_on_the_results": {"notes": ["The line at 3384 cm⁻¹ is 92% as strong as the strongest, so a small error could make them change places.", "In the vibration at 2495 cm⁻¹, with the largest move of an atom taken as 0.1 Å, the first-order changes of length include +0.10 Å for P–H (1.40 Å long).", "For the three strongest lines, the sites with at least 15% of the kinetic energy are: H2 (97%) in the Ag line at 2495 cm⁻¹; H3 (93%) in the Ag line at 3384 cm⁻¹; H1 (93%) in the Ag line at 3438 cm⁻¹. An element's sites are numbered in the structure's order.", "In its harmonic spectrum, by frozen waves, a mode at Γ or on the zone's boundary is too soft, beside the calculation's noise, to be sure of its frequency or that it's real."]}, "run_times": {"this_property": ["r²SCAN+rVV10 finite-difference Γ-point phonons with their ground state (36 atoms, 24 k-points): 4.8 min on 16 vCPUs (Intel Xeon).", "r²SCAN DFPT permittivity and Born charges with their ground state (36 atoms, 24 k-points, further k-points of its own for the field's response): 19 s on 16 vCPUs (Intel Xeon).", "r²SCAN DFPT Raman tensors and χ⁽²⁾ with their ground state (36 atoms, 12 k-points, 3×3×3 k-mesh for the density and further k-points of its own for the field's response): 75 s on 16 vCPUs (Intel Xeon).", "Together these used 1.7 vCPU-hours."]}}